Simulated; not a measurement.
{"formula": "MnGe", "space_group": "P2_13", "property": "dilute substitutional solute", "of": {"solute": "As"}, "method": {"name": "r²SCAN supercell, relaxed in a fixed cell and corrected for its strain", "program": "dft", "known_error": "In pure non-magnetic metals, plain r²SCAN missed 22 measured heats of solution by 0.13 eV on average and up to 0.5, 32 changes of volume by 0.6 Å³ and up to 3.8, with transition metals' the worst, and 18 bindings with a vacancy by 0.07 eV and up to 0.2, and all three heats at saturation were 0.3 to 0.7 eV too high; no compound was checked; no magnet was checked in this functional."}, "notes": ["One atom of As took the place of one of Ge or Mn in an antiferromagnetic supercell of 64 atoms that repeats every 9.7 Å, and the atoms were relaxed in the fixed cell. Each of four unlike sites was calculated.", "The remaining notes are on the crystal's structure and ground state.", "A real form can lie above another if it is made at high pressure or temperature. DFT can also misrank two forms, as r²SCAN puts rutile above anatase, and hcp Co above bcc.", "A non-collinear magnetic order, of which none was calculated, may be lower.", "r²SCAN can give a metal moments that are too large, or that the real one lacks, and can choose the wrong order.", "r²SCAN's large moments on Mn made several metals' volumes over 5% too large in our tests."], "caution": "The crystal's structure or ground state is in some doubt; see the notes after the results.", "values": {"replaces": "Ge", "heat_of_solution_from_its_element_eV": -0.13, "chemical_potential_of_the_replaced_atom_for_that_heat_from_its_element_eV": 0.0, "heat_of_solution_at_saturation_eV": 0.48, "change_of_volume_Å3_per_solute_atom": 2.1}, "structure": {"cell": {"a": 4.855}, "sites": [["Mn", "4a", 0.3619, 0.3619, 0.3619], ["Ge", "4a", 0.6558, 0.6558, 0.6558]], "relaxed_in": "r²SCAN", "starting_structure": "a calculated one from the Materials Project"}, "ground_state": {"method": "r²SCAN", "program": "dft", "energy_above_hull_meV_per_atom": 88, "magnetic_order": "antiferromagnetic"}, "notes_on_the_results": {"notes": ["Its heat of solution on Ge is −0.13 eV, counted from black As (space group Cmce, not its usual form), so dissolving it gives off heat. By these energies the host lies above a mixture of other phases, and so can't grow in equilibrium. The conditions that those would set stand in for its growth, with a chemical potential, counted from the element at 0 K, of 0.00 eV for Ge. The heat would be −0.08 eV on Ge, 1.77 eV on Mn and 1.93 eV on Mn. At saturation the heat on Ge is 0.48 eV, with chemical potentials, counted from the elements at 0 K, of −0.61 eV for As and 0.00 eV for Ge, in equilibrium with elemental Ge, solid Mn₅Ge₃ from the Materials Project and solid Mn₃As₂ from our own calculations. That heat depends on how stable solid Mn₃As₂ really is, for which only a predicted structure was used. The higher the heat at saturation, the less dissolves. The host lies 88 meV per atom above its competing phases of other formulas, and is taken as level with them for the chemical potentials, which is a convention: setting them by the host and some of those phases could move a heat by many times that much.", "With the As on Ge, relaxing moves the nearest atoms: 7 Mn by 0.02 Å inwards on average. The As stays on the site, and as nearest neighbours has 7 Mn at 2.43 to 2.73 Å. By the cell's stress and the host's bulk modulus, each atom of As would swell the crystal by 2.1 Å³, or 15% of a mean atom's volume. The As itself has next to no moment. The cell has a net moment of 0.13 μB.", "On Ge the As would change the volume by +2.2 Å³, and has 7 Mn at 2.50 to 2.70 Å and 5 Ge at 3.02 to 3.07 Å. On Mn it would change the volume by +18.2 Å³, and has 7 Ge at 2.60 to 2.90 Å and 6 Mn at 2.64 to 3.41 Å. On Mn it would change the volume by +20.4 Å³, ends 0.55 Å off the site, and has 2 Mn at 2.53 to 2.65 Å and 5 Ge at 2.61 to 2.76 Å.", "No site between the atoms was calculated. Each cell was relaxed again after the As had been pushed 0.3 Å off its place, so that no symmetry could hold it. That gained no more than 0.02 eV. A lower form may still have been missed. Zero-point motion and the entropy of vibrations are left out.", "The remaining notes are on the crystal's structure and ground state.", "Another structure of this formula, one built by analogy with a form of NiGe, in space group P6_3/mmc, lies 57 meV per atom below the crystal.", "In its magnetic order, a distortion strains the crystal by up to 1.0% and shifts atoms by up to 0.04 Å, which is averaged out in the structure that is given."]}, "run_times": {"this_property": ["Choice of a supercell: 2 s on 16 vCPUs (Intel Xeon).", "r²SCAN single point (16 atoms, 576 k-points, spin-polarised): 50 s on 16 vCPUs (AMD EPYC).", "r²SCAN single point, 6 runs (spin-polarised): from 41 s (16 atoms, 576 k-points) to 10 min (64 atoms, 144 k-points) on 16 vCPUs (AMD EPYC), summing to 36 min.", "r²SCAN relaxation in a fixed cell, 12 runs (64 atoms, 16 k-points, spin-polarised): from 1.7 min (4 steps) to 3.7 min (8 steps) on 16 vCPUs, summing to 30 min.", "Together these used 18 vCPU-hours.", "Its runs, timed or not, include those on the perfect crystal, but not any shared ones behind its elements' energies and its competing phases."]}}